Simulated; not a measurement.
{"step": "Ru(cymene)(tmm)* → Ru(CH2C(CH)CH2)(cymene)* + H*", "covered_by": "CO*, 12 in the cell, or 7.5 a nm²", "abbreviations": {"tmm": "trimethylenemethane, C4H6", "cymene": "p-cymene, C10H14"}, "face": "Ru(0001)", "about": "Part of a network of reactions for the thermal atomic layer deposition of Ru on itself. The slab was cut from the crystal at rev-vdW-DF2's lattice (a = 2.711, c = 4.276 Å), and is 6.4 Å thick, with its lowest 50% of atoms held. In rev-vdW-DF2's tests of this slab with Cl, CO and an adatom, a finer k-mesh than the energies' moved an energy of adsorption by up to 0.01 eV (0.5%), a wider cell (where the site was the same) by 0.01 eV (0.6%), and more held layers by 0.07 eV (3.3%), where the percentages are of those energies' mean size.", "method": "Plane-wave PAW DFT in our DFT code. rev-vdW-DF2 made the structures and vibrations, from starts that learned potentials proposed, and r²SCAN+rVV10, optB88-vdW and RPBE are single points on those structures. optB88-vdW is close kin to rev-vdW-DF2, so their agreement shows little. RPBE has no dispersion, so it binds large fragments too weakly, to the slab and to each other. A star marks what is adsorbed. Energies are electronic, with no zero-point energy unless they say so. PET-MAD ran with D3 dispersion. The slab is Ru100, with its lowest 50 atoms held, in a cell of 1.59 nm² by 27.5 Å, with a dipole correction. Its k-mesh is 2×2 shifted for structures and 3×3 shifted for energies, which are extrapolated from a Gaussian smearing of 0.2 eV. Each energy had a search for lower electronic states. rev-vdW-DF2's also tested for a magnet, and the other methods have spin only where it found one. In a bond or a structure the slab's atoms are marked (s) and the layer's (l), and z is from the slab's highest atom under the layer alone. Atoms count as bonded within 1.22 times the sum of their covalent radii plus 0.1 Å, and hollows of different stacking aren't told apart. Wavenumbers are with the slab held still, so by the reduced mass the stretch of a bond to one of its atoms is too low, by up to about half where that atom is much the lighter. The layer is held still too, so the stretch of a heavy atom's bond to one of its light atoms can be several times too low. The layer's copies are spectators, and whatever the equation names is added to them. Every structure has that same count, which stay whole on the slab but are arranged anew, and its energy is taken against the layer alone, as its own search arranged it, which needn't be the lowest way. What is added can squeeze the spectators into the rest of a small cell, which can cost more than on a wide face at this coverage. Only a metal atom that is added, bare or in a complex, may bond to spectators, and not if one of its ligands is their like. Any other bond to one counts as another species, and so as another step. Whether such a layer would form, or last at a process's temperature, isn't tested here. Each reactant and product is at its lowest found, in a cell of its own with the whole layer. But Ru(cymene)(tmm)* was sought by landing the free molecule, so a lower form may lie behind a barrier. A path may pass through such a form, and the values still count from the given one.", "the_layer_alone_in_rev-vdW-DF2": {"copies_by_their_bonds": {"C to 1 Ru": 9, "C to 3 Ru": 3}}, "search": "The learned potential PET-MAD began 18 scans and 40 guesses with the bonds half made, tried tops in 160 further arrangements of the spectators, and refined the lowest. DFT tried 3 of its lowest paths, and a lower one may exist. Moves between sites, of the spectators too, are taken to be faster than the step.", "known_errors": ["Against 15 barriers of small molecules on Ru, Rh, Ir and NiAl, derived from measurements (three are those of functionals that match molecular beams, one of them RPBE), the mean absolute error was 0.41 eV (46% of the mean size) in rev-vdW-DF2, 0.50 (55%) in r²SCAN+rVV10, 0.35 (39%) in optB88-vdW and 0.16 (18%) in RPBE. On average rev-vdW-DF2 put the 7 from the gas 0.56 eV (77%) too low, the 5 splittings on the surface 0.29 eV (31%) too low and the 3 recombinations 0.28 eV (22%) too high. In rev-vdW-DF2, 29 differences between them of over 0.2 eV (0.87 on average) were 58% off, and 86% had the right sign. So rev-vdW-DF2 missed our pass mark (0.2 eV and 25%, with differences under 50% off and 85% right in sign). RPBE met it. Trends between faces are barely tested. No measured case had a halogen, a precursor or a large ligand, or was on Mo or a silicide.", "In all 26 whole reactions that were checked against tabulated enthalpies (of metal halides, carbonyls and RuO₄), all four methods put the way from the gaseous precursor to the film too far uphill, by a mean 1.6 to 1.9 eV a molecule (47% to 57% of the mean size). Their spread doesn't show this error, and how it's shared among the steps is unknown.", "That check is of clean faces. Among spectators only two values were checked, water's binding among O on Ru and CO's barrier to burning among O on Rh (with 0.44 of a layer, against the measured 0.5), and the mean absolute error was 0.18 eV (20% of the mean size) in rev-vdW-DF2, 0.33 (37%) in r²SCAN+rVV10, 0.18 (21%) in optB88-vdW and 0.27 (30%) in RPBE. These are too few for a pass.", "A lower arrangement may exist. A fragment that is no step's reactant has seldom had such a start.", "Of 161 random states and tops on covered faces, a search twice as long from another seed found one lower by over 0.1 eV for 29 (18%), by 1.12 eV at most, and only a higher one for 25. It found one for 1 of the 2 that had none.", "In 14 random cases with no spin in the narrower cells, VASP's r²SCAN+rVV10 gave the saddles' heights over their two ends within 0.008 eV of this program's on average (1.0% of their mean size), and 0.04 eV at worst."], "outcome": "The top is a saddle that was converged on DFT's forces, with a negative curvature along its mode. DFT relaxations from its two sides gave the structures before and after it. Those could stop at 0.05 eV/Å, so either may be a shelf and no true minimum.", "top_above_the_reactants_eV": {"covered": {"rev-vdW-DF2": 0.32, "r²SCAN+rVV10": 0.32, "optB88-vdW": 0.4, "RPBE": 0.55, "range": "0.23 eV, 58% of their mean size (0.08 eV without RPBE)"}}, "top_above_the_free_molecule_eV": {"covered": {"rev-vdW-DF2": -1.51, "r²SCAN+rVV10": -1.92, "optB88-vdW": -1.44, "RPBE": 1.98, "range": "3.90 eV, 228% of their mean size (0.48 eV without RPBE)", "signs": "differ, but only by RPBE's"}}, "rates": {"about": "By transition-state theory, at kT/h over the highest in free energy of the top and the two sides, with no tunnelling, diffusion or count of equivalent paths. Where two fragments meet, a constant is per site, and is to be multiplied by both coverages. The adsorbate's atoms vibrate harmonically on a rigid slab, with imaginary modes and those under 50 cm⁻¹ raised to that, which understates the entropy of what is loosely bound. They leave out the layer's own vibrations and the entropy of its arrangements. The products apart have no energy here, so no rise to them is counted.", "°C": [200, 300, 400], "forward": {"rev-vdW-DF2_zero_point_change_to_the_top_eV": -0.14, "rev-vdW-DF2_prefactor_over_the_top_at_300_°C_per_s": "4.8e+12", "log10_rate_constant_per_s": {"rev-vdW-DF2": [10.7, 11.1, 11.4], "r²SCAN+rVV10": [10.7, 11.1, 11.4], "optB88-vdW": [9.9, 10.4, 10.8], "RPBE": [8.3, 9.1, 9.7], "range": [2.4, 2.0, 1.7], "range_without_RPBE": [0.8, 0.7, 0.6]}}, "from_the_gas": {"about": "Of an ideal gas that is trapped at every collision, and then either leaves or takes this step, on 15 sites a nm². It assumes a free way to where the path begins, which may be a ready hole in the layer, so the real chance may be orders of magnitude lower.", "collisions_per_site_and_s_at_10_Pa": [4700.0, 4300.0, 4000.0], "log10_chance_per_collision_if_the_way_in_is_free": {"rev-vdW-DF2": [0.0, 0.0, 0.0], "r²SCAN+rVV10": [0.0, 0.0, 0.0], "optB88-vdW": [0.0, 0.0, 0.0], "RPBE": [-26.5, -22.9, -20.3], "range": [26.5, 22.9, 20.3], "range_without_RPBE": [0.0, 0.0, 0.0]}}}, "in_rev-vdW-DF2": {"apart": {"Ru(cymene)(tmm)*": "C to 1 Ru (×2)", "H*": "H to 3 Ru"}, "along_the_path": {"before": {"eV_against_the_top_on_the_structures_mesh": -0.33, "parting_C9–H10_Å": 1.15, "bonded": "C to 1 Ru"}, "top": {"eV_against_the_top_on_the_structures_mesh": 0.0, "parting_C9–H10_Å": 1.61, "bonded": "C to 1 Ru (×2); C to 3 Ru; H to 1 Ru"}, "after": {"eV_against_the_top_on_the_structures_mesh": -0.62, "parting_C9–H10_Å": 2.88, "bonded": "C to 1 Ru (×2); C to 3 Ru; H to 3 Ru"}}, "at_the_top": {"bonds_to_the_slab_Å": {"C2–Ru(s)": [2.54], "C5–Ru(s)": [2.47], "C9–Ru(s)": [2.07, 2.33, 2.44], "H10–Ru(s)": [1.7]}, "own_bonds_Å": {"Ru1–C2": 2.2, "Ru1–C5": 2.07, "C2–C5": 1.45, "Ru1–C6": 2.16, "C5–C6": 1.44, "C5–C9": 1.48, "Ru1–C16": 2.18, "C12–C16": 1.5, "Ru1–C17": 2.17, "C16–C17": 1.43, "Ru1–C19": 2.26, "C17–C19": 1.43, "Ru1–C21": 2.32, "C19–C21": 1.42, "C21–C22": 1.52, "C22–C24": 1.53, "C22–C28": 1.53, "Ru1–C32": 2.29, "C21–C32": 1.43, "Ru1–C34": 2.21, "C16–C34": 1.44, "C32–C34": 1.41}, "bader_charge_e": 0.33, "bader_charges_e": {"Ru1": 0.69, "C2": -0.24, "C5": -0.14, "C6": -0.12, "C9": -0.39, "C12": 0.04, "C16": -0.06, "C17": -0.07, "C19": -0.09, "C21": -0.06, "C22": 0.08, "C24": 0.02, "C28": 0.02, "C32": -0.09, "C34": -0.07}, "work_function_eV": {"the_layer_alone": 6.45, "with_it": 4.74}, "wavenumbers_cm-1": "819i 39 43 50 65 78 100 105 129 150 167 182 186 209 247 256 281 296 309 316 331 348 358 373 402 418 422 438 461 491 514 546 587 617 645 650 681 767 788 800 818 839 855 874 879 884 909 920 929 945 950 957 969 985 988 1019 1047 1080 1086 1109 1121 1148 1192 1204 1263 1266 1272 1273 1309 1327 1353 1358 1372 1374 1379 1412 1424 1431 1434 1437 1452 1456 1459 1471 1516 1589 2715 2837 2906 2920 2940 2950 2978 3005 3017 3020 3024 3036 3057 3089 3104 3115 3125 3143 3151", "to_the_nearest_spectators_Å": ["H8–O(l) 2.23", "H35–O(l) 2.33", "H7–O(l) 2.38"], "structure_Å": "Ru1 0.00 0.00 3.87; C2 1.56 -0.23 2.34; H3 1.46 0.78 1.86; H4 2.52 -0.50 2.78; C5 0.51 -1.22 2.27; C6 0.43 -2.07 3.43; H7 1.37 -2.41 3.86; H8 -0.42 -2.75 3.53; C9 -0.75 -0.84 1.58; H10 -0.85 0.76 1.62; H11 -1.66 -1.23 2.09; C12 2.59 0.19 5.92; H13 3.26 0.62 5.16; H14 2.76 -0.90 5.95; H15 2.89 0.61 6.90; C16 1.16 0.51 5.64; C17 0.10 -0.38 6.00; H18 0.36 -1.35 6.44; C19 -1.26 -0.07 5.74; H20 -2.03 -0.80 5.99; C21 -1.61 1.14 5.09; C22 -3.05 1.51 4.77; H23 -3.16 2.56 5.12; C24 -4.09 0.65 5.47; H25 -4.06 -0.39 5.12; H26 -3.96 0.66 6.57; H27 -5.10 1.04 5.25; C28 -3.29 1.53 3.25; H29 -4.31 1.88 3.03; H30 -3.18 0.51 2.84; H31 -2.58 2.18 2.73; C32 -0.57 2.05 4.73; H33 -0.81 2.97 4.20; C34 0.79 1.73 4.99; H35 1.56 2.41 4.64; Ru(s) 1.86 0.34 -0.11; Ru(s) 0.46 -1.92 -0.09; Ru(s) -2.21 -1.94 -0.05; Ru(s) -0.88 0.44 -0.04; O(l) -2.29 -3.52 2.59; O(l) 1.85 3.36 2.53; O(l) 3.14 -3.31 2.55"}}, "notes": ["The clean face's top is no saddle.", "Where a top lies below the reactants or the products, the barrier is only the rise to the higher of those.", "In RPBE the reactant lies above the free molecule at this structure, so barriers and rates from that state mean little there."], "doubts": ["The barrier to getting through the layer from the gas has no estimate here, and may be what limits this step."], "run_times": ["a search for a fragment's layers with the learned potential PET-MAD (162 atoms): 6,387 s on 16 vCPUs (Intel Xeon).", "anneals by molecular dynamics, and relaxations with a learned potential, and not DFT (124 atoms): 108 s on one shared H100.", "relaxations with a learned potential, and not DFT (124 atoms): 2 s on one shared H100.", "rev-vdW-DF2 relaxation of a slab in our DFT code, 4 runs (124 atoms): 232 to 694 s each on 16 vCPUs (AMD EPYC).", "rev-vdW-DF2 single point on a slab in our DFT code, with a search for lower electronic states, 3 runs (124 atoms): 91 to 3,045 s each on 16 vCPUs (AMD EPYC, Intel Xeon).", "a search for a fragment's poses with the learned potential PET-MAD (135 atoms): 1,266 s on 16 vCPUs (AMD EPYC).", "a search for a step's saddles with the learned potential PET-MAD, 2 runs (135 to 159 atoms): 4,059 to 4,513 s each on 16 vCPUs (AMD EPYC).", "a search for a fragment's poses among spectators with the learned potential PET-MAD (159 atoms): 858 s on 16 vCPUs (Intel Xeon).", "rev-vdW-DF2 search for a saddle and its ends in our DFT code, with the learned potential PET-MAD choosing the steps (159 atoms): 2,868 s on 16 vCPUs (AMD EPYC).", "r²SCAN+rVV10 single point on a slab in our DFT code, with a search for lower electronic states, 2 runs (124 to 159 atoms): 483 to 1,275 s each on 16 vCPUs (AMD EPYC, Intel Xeon).", "optB88-vdW single point on a slab in our DFT code, with a search for lower electronic states, 2 runs (124 to 159 atoms): 152 to 215 s each on 16 vCPUs (AMD EPYC, Intel Xeon).", "RPBE single point on a slab in our DFT code, with a search for lower electronic states, 2 runs (124 to 159 atoms): 153 to 228 s each on 16 vCPUs (AMD EPYC, Intel Xeon).", "a run of our DFT code that needed more memory (159 atoms): 606 s on 16 vCPUs (AMD EPYC).", "rev-vdW-DF2 single point on a slab in our DFT code, with a search for lower electronic states (159 atoms): 691 s on 32 vCPUs (AMD EPYC).", "rev-vdW-DF2 force constants of an adsorbate by finite differences in our DFT code, 6 runs (159 atoms): 1,498 to 2,091 s each on 16 vCPUs (AMD EPYC, Intel Xeon)."]}